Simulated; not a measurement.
{"formula": "SrCaZn2Sn2", "space_group": "P-3m1", "property": "plasma frequency and Fermi velocity", "method": {"name": "r²SCAN", "program": "The DFT code and BoltzTraP2 26.3.1", "known_error": "In our tests on 28 metals, its plasma frequencies missed the measured ones by 13% in the median and were mostly too high, most of all in the magnets Fe and FeSn, at 1.7 and 2.6 times the measured."}, "notes": ["BoltzTraP2 interpolated the bands from 429 irreducible k-points. The sums over the Fermi surface are at 300 K, without spin–orbit coupling. The plasma frequency is Drude's, unscreened. All electrons are taken to have one mean free path λ, which isn't calculated. Correlations that make electrons heavier are left out."], "caution": "Some of these results are doubtful; see the notes after them.", "structure": {"cell": {"a": 4.578, "c": 8.783}, "sites": [["Sr", "1a", 0, 0, 0], ["Ca", "1b", 0, 0, 0.5], ["Zn", "2d", "1/3", "2/3", 0.2745], ["Sn", "2d", "1/3", "2/3", 0.7394]], "relaxed_in": "r²SCAN", "starting_structure": "a calculated one from the Open Quantum Materials Database"}, "values": {"plasma_frequency_eV": 1.39, "rms_fermi_velocity_1e5_m_per_s": 4.36, "resistivity_times_mean_free_path_1e-16_ohm_m2": 134, "lowest_plasma_frequency_eV": 0.67, "highest_plasma_frequency_eV": 1.64, "resistivity_times_mean_free_path_along_best_axis_1e-16_ohm_m2": 102, "resistivity_times_mean_free_path_along_worst_axis_1e-16_ohm_m2": 369}, "ground_state": {"method": "r²SCAN", "program": "dft", "energy_above_hull_meV_per_atom": 10, "magnetic_order": "none"}, "notes_on_the_results": {"notes": ["The plasma frequency is 1.64 eV in the ab plane and 0.67 along c, with a root mean square of 1.39. On their own k-mesh, these sums have 0.10 states per eV and atom at the Fermi level.", "The resistivity times λ is 102 × 10⁻¹⁶ Ω m² in the ab plane and 369 along c, with a harmonic mean of 134.", "In this method it has few carriers, whose number rests on a slight overlap of the bands, so these figures are only rough.", "The remaining notes are on the crystal's structure and ground state.", "The crystal's relaxation began in space group P3m1 with 6 atoms in the primitive cell, and ended within 0.03 Å of the higher symmetry of space group P-3m1."]}, "run_times": {"this_property": ["r²SCAN single point with band energies, 2 runs (6 atoms, 375 k-points): 13 s (bands at 69 k-points) and 20 s (bands at 168 k-points) on 4 vCPUs (AMD EPYC).", "r²SCAN single point with band energies, 3 runs (6 atoms, 375 k-points): from 8 s to 11 s (both of those: bands at 320 k-points) on 16 vCPUs (AMD EPYC), summing to 27 s.", "BoltzTraP2, band interpolation and Boltzmann transport, 3 runs (6 atoms, 6 bands): from 4 s (69 irreducible k-points) to 5 s (429 irreducible k-points) on 4 vCPUs (AMD EPYC), summing to 14 s.", "Together these used 10 vCPU-minutes."]}}